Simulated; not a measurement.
{"material": "amorphous SiO₂/largely crystalline HfO₂ with an oxide layer of 75% Nb and 25% Ac", "family": "dipole layers between amorphous silica and largely crystalline hafnia", "design": {"dopant": "Ac", "codopant": "Nb", "share": 75}, "added_cations_1e14_per_cm2": {"Ac": 1.81, "Nb": 5.44}, "method": "Learned potentials made this structure. NEP89 quenched the two films, and PET-MAD relaxed them, and then, with every mass set to 25 u, melted the middle of the stack at 5000 K, held it at 3200 K for 4.5 ps, cooled it to 1400 K in 9 ps and then to 100 K, and relaxed it. r²SCAN at 500 eV (PAW, Γ point, dipole correction) then relaxed it for up to 12 steps, towards 0.12 eV/Å. Atoms tagged 0 stayed where the potentials put them, and those tagged 2 moved as one body. The undoped stacks' and crystalline oxides' values were calculated beforehand in the DFT code, with the same PAW files. A threshold shift is the vacuum step of a blank, which is the same stack with a layer of HfO₂, less this stack's.", "check_against_measurements": "This method missed its check: for six elements, differences between mean shifts were 0.32 V off, where 0.25 was allowed and predicting no change gives 0.44. That supports a large change's direction, and not its size. The other quantities are unchecked. No measured shift was compared for Ac. No measured shift was compared for Nb.", "limits": "There is no silicon channel, gate metal or fixed charge, and the layer was put at the interface by hand. The potentials have no explicit long-range electrostatics. PET-MAD's energies favour large dipoles more than r²SCAN's do, so it probably exaggerates differences between layers. The slab's free faces can set its gap. The melt's height is fixed by an assumed volume for each oxide, which the added thickness mostly repeats.", "note": "This is one small glass. Its step scatters from glass to glass by 0.6 to 1.2 V, depending on the layer, so only the mean of many is a prediction. A state's shares are as the DFT code divides it among the atoms, and another division would give other shares.", "zero_of_the_shifts": "The blank only adds HfO₂ to HfO₂, which should shift nothing, yet its vacuum step lies 0.26 ± 0.05 V from that of the stack with no layer, for an unknown cause. So the zero of these shifts is unsure by about that much, and those from the blank were mostly more negative than the measured ones. This layer's mean shift is negative from the blank and positive from the stack with no layer, so the calculation doesn't show which way it moves a threshold.", "threshold_shift_of_all_cells_V": {"mean": -0.181, "standard_error": 0.074, "cells": 128, "mean_from_the_stack_with_no_layer": 0.084}, "r2SCAN": {"vacuum_step_hafnia_less_silica_eV": -0.827, "slab_gap_eV": 3.468, "highest_filled_state_shares": {"O": 0.96, "Si": 0.0, "Hf": 0.04, "Nb": 0.0, "Ac": 0.0}, "lowest_empty_state_shares": {"O": 0.34, "Si": 0.0, "Hf": 0.1, "Nb": 0.55, "Ac": 0.01}, "threshold_shift_V": -0.45, "largest_force_left_eV_per_angstrom": 0.079, "dopants": {"Ac": {"effective_coordination_number": 5.77, "oxygen_bond_angstrom": 2.546, "share_of_its_oxygens_on_Si": 0.18, "share_of_its_oxygens_on_Hf": 0.73}, "Nb": {"effective_coordination_number": 4.28, "oxygen_bond_angstrom": 1.887, "share_of_its_oxygens_on_Si": 0.12, "share_of_its_oxygens_on_Hf": 0.79}}, "Si_O_Si_bridges": 44, "oxygens_on_one_Si": 8, "O_O_bonds": 0}, "structure_from_the_learned_potentials": {"cell_angstrom": [10.5, 10.5, 30.0], "elements": "O O O O O O Si O Si Si Si O O O O O Si Si Si O O O O O O Si Si Si O O O Si O O O O Si O O O O Si O O O O Si Si O O Si Si O O Si O O O O O Si Si Si Si O O O Si O O O Si O O Hf O O Hf Hf Hf O O O Hf O O O O Hf O O O Hf O O Hf O O O O Hf O Hf O O Hf O O O O O O Hf Hf Hf O Hf Hf O O O Hf Hf O Hf O O O Hf O Hf O O O O O O O O Hf Hf O O Hf Nb O Ac O O O O O O O O Nb Ac O O O O O Nb O O Nb Nb O O Nb", "tags": "01000110010010111010110110011101111010000110111101110000110000011010101022221112112112212212212122211122122221112211111112221112121121212122221111111111111111111111111111", "positions_angstrom": [[2.609, 7.785, 8.329], [6.543, 8.072, 11.792], [5.663, 5.964, 8.546], [4.306, 8.141, 6.38], [8.296, 1.01, 6.217], [7.117, 9.754, 9.93], [9.672, 9.862, 12.102], [8.242, 5.737, 7.541], [5.286, 4.387, 8.48], [9.029, 4.267, 11.234], [10.488, 8.053, 6.495], [6.395, 3.799, 7.47], [5.675, 0.068, 12.963], [2.153, 3.563, 5.761], [5.228, 3.766, 9.96], [1.223, 9.7, 9.573], [0.37, 4.18, 13.536], [8.825, 5.439, 6.054], [1.279, 8.128, 9.181], [3.838, 4.085, 7.818], [5.037, 0.802, 10.502], [1.085, 5.472, 12.721], [0.274, 1.742, 6.05], [7.437, 4.351, 11.183], [5.696, 2.646, 12.262], [6.728, 1.001, 6.547], [0.624, 3.317, 6.295], [4.953, 1.215, 12.066], [7.72, 7.073, 9.768], [9.916, 0.509, 10.964], [6.477, 1.127, 8.175], [5.881, 0.114, 9.302], [1.29, 2.858, 13.274], [0.452, 9.535, 12.972], [3.499, 3.419, 14.453], [6.797, 8.0, 7.565], [0.618, 3.372, 9.421], [1.538, 8.068, 5.977], [9.853, 0.628, 8.245], [2.889, 5.972, 6.305], [6.051, 10.086, 6.124], [0.808, 5.786, 11.124], [1.216, 1.874, 9.617], [4.785, 4.361, 5.401], [8.358, 10.207, 13.006], [1.418, 4.542, 10.237], [2.638, 2.186, 13.842], [0.284, 0.533, 9.592], [9.567, 6.902, 5.757], [9.598, 3.322, 10.043], [7.03, 10.406, 13.877], [7.662, 8.411, 10.644], [9.976, 4.324, 5.725], [4.895, 9.647, 8.445], [7.15, 6.618, 8.358], [6.222, 2.207, 5.564], [0.114, 10.318, 17.105], [1.312, 7.212, 10.544], [7.487, 4.775, 5.292], [0.604, 3.731, 7.849], [3.409, 4.463, 6.284], [5.507, 8.925, 7.127], [6.265, 3.812, 5.85], [5.894, 3.988, 11.403], [3.432, 1.38, 12.627], [0.049, 7.833, 8.146], [7.232, 1.434, 14.452], [2.859, 7.511, 6.745], [9.137, 8.577, 11.237], [9.984, 9.557, 6.146], [9.489, 3.828, 12.724], [9.77, 0.587, 6.638], [8.875, 3.744, 22.694], [1.882, 8.995, 22.701], [7.125, 10.408, 23.18], [3.625, 1.349, 24.709], [3.856, 10.396, 21.096], [0.269, 8.06, 17.79], [1.803, 6.136, 20.443], [5.377, 2.496, 24.282], [0.078, 9.976, 21.12], [7.239, 2.525, 20.279], [3.631, 9.04, 24.66], [7.464, 6.304, 19.164], [4.121, 7.752, 13.389], [1.878, 6.273, 22.892], [7.128, 6.599, 24.704], [4.19, 2.663, 20.088], [7.127, 5.158, 23.178], [1.878, 3.745, 22.697], [1.798, 7.934, 16.269], [5.38, 3.742, 22.696], [3.626, 10.408, 23.183], [8.242, 5.754, 16.577], [8.877, 8.992, 22.698], [5.668, 1.445, 20.6], [0.129, 6.599, 24.706], [5.376, 1.021, 22.894], [7.128, 1.35, 24.704], [9.009, 8.03, 18.929], [4.301, 4.476, 15.881], [5.794, 5.368, 18.648], [8.876, 2.496, 24.279], [3.628, 3.79, 24.654], [3.573, 5.244, 21.078], [1.879, 7.744, 24.284], [1.878, 1.022, 22.893], [0.127, 1.35, 24.707], [3.629, 6.597, 24.705], [1.935, 1.063, 19.827], [5.517, 0.09, 19.088], [4.16, 6.454, 16.075], [0.127, 10.409, 23.182], [3.628, 5.158, 23.178], [9.885, 4.483, 17.029], [4.8, 8.301, 18.505], [1.95, 9.426, 20.462], [8.713, 9.284, 20.507], [6.134, 3.868, 15.717], [6.876, 6.644, 14.283], [0.823, 7.768, 19.91], [5.378, 7.745, 24.28], [1.877, 2.495, 24.282], [0.126, 9.041, 24.657], [5.839, 9.765, 17.239], [1.908, 4.013, 19.575], [8.417, 2.817, 16.881], [8.877, 1.02, 22.892], [4.135, 4.516, 19.274], [5.376, 8.993, 22.695], [5.122, 8.794, 20.51], [4.043, 9.391, 16.353], [5.378, 6.27, 22.889], [6.939, 7.867, 20.383], [7.125, 9.041, 24.654], [9.009, 0.453, 19.338], [7.127, 3.792, 24.656], [10.41, 2.478, 20.874], [0.124, 3.792, 24.653], [0.127, 5.16, 23.179], [8.878, 7.745, 24.283], [8.878, 6.272, 22.892], [6.993, 10.312, 21.129], [8.756, 3.773, 20.602], [7.854, 7.407, 15.857], [2.94, 6.257, 18.613], [2.623, 1.117, 17.423], [9.513, 8.113, 15.99], [0.339, 6.09, 17.641], [7.449, 5.271, 20.965], [7.643, 0.447, 17.017], [2.347, 1.052, 14.965], [2.158, 9.186, 18.413], [8.856, 4.75, 18.875], [3.332, 7.882, 20.755], [1.679, 2.652, 20.772], [2.298, 9.146, 14.267], [0.22, 2.552, 17.666], [9.692, 5.724, 10.968], [3.604, 3.619, 17.452], [5.239, 1.295, 16.665], [5.216, 5.255, 12.179], [6.817, 2.154, 16.097], [6.786, 9.308, 15.043], [6.914, 7.966, 17.349], [5.644, 6.941, 12.945], [9.415, 1.082, 17.688], [0.08, 4.439, 15.094], [0.145, 5.186, 21.124], [3.398, 7.661, 17.34]]}, "structure_after_r2SCAN": {"cell_angstrom": [10.5, 10.5, 30.0], "elements": "O O O O O O Si O Si Si Si O O O O O Si Si Si O O O O O O Si Si Si O O O Si O O O O Si O O O O Si O O O O Si Si O O Si Si O O Si O O O O O Si Si Si Si O O O Si O O O Si O O Hf O O Hf Hf Hf O O O Hf O O O O Hf O O O Hf O O Hf O O O O Hf O Hf O O Hf O O O O O O Hf Hf Hf O Hf Hf O O O Hf Hf O Hf O O O Hf O Hf O O O O O O O O Hf Hf O O Hf Nb O Ac O O O O O O O O Nb Ac O O O O O Nb O O Nb Nb O O Nb", "tags": "01000110010010111010110110011101111010000110111101110000110000011010101022221112112112212212212122211122122221112211111112221112121121212122221111111111111111111111111111", "positions_angstrom": [[2.609, 7.785, 8.329], [6.594, 8.158, 11.728], [5.663, 5.964, 8.546], [4.306, 8.141, 6.38], [8.296, 1.01, 6.217], [7.2, 9.756, 9.834], [9.77, 9.868, 12.045], [8.242, 5.737, 7.541], [5.286, 4.387, 8.48], [9.113, 4.285, 11.253], [10.488, 8.053, 6.495], [6.395, 3.799, 7.47], [5.822, 0.148, 13.012], [2.153, 3.563, 5.761], [5.279, 3.786, 9.966], [1.254, 9.724, 9.529], [0.517, 4.246, 13.5], [8.825, 5.439, 6.054], [1.283, 8.149, 9.169], [3.838, 4.085, 7.818], [5.123, 0.768, 10.536], [1.201, 5.521, 12.662], [0.274, 1.742, 6.05], [7.524, 4.364, 11.169], [5.812, 2.679, 12.243], [6.728, 1.001, 6.547], [0.624, 3.317, 6.295], [5.078, 1.249, 12.084], [7.756, 7.066, 9.752], [9.973, 0.546, 10.935], [6.477, 1.127, 8.175], [5.915, 0.096, 9.297], [1.434, 2.93, 13.199], [0.567, 9.535, 12.877], [3.648, 3.548, 14.404], [6.797, 8.0, 7.565], [0.675, 3.382, 9.42], [1.538, 8.068, 5.977], [9.853, 0.628, 8.245], [2.889, 5.972, 6.305], [6.051, 10.086, 6.124], [0.88, 5.812, 11.085], [1.28, 1.882, 9.568], [4.785, 4.361, 5.401], [8.474, 10.21, 12.958], [1.486, 4.571, 10.188], [2.783, 2.308, 13.824], [0.323, 0.559, 9.563], [9.567, 6.902, 5.757], [9.677, 3.32, 10.074], [7.212, 10.536, 13.875], [7.731, 8.433, 10.593], [9.976, 4.324, 5.725], [4.895, 9.647, 8.445], [7.15, 6.618, 8.358], [6.222, 2.207, 5.564], [0.366, 10.53, 17.088], [1.356, 7.246, 10.52], [7.487, 4.775, 5.292], [0.604, 3.731, 7.849], [3.409, 4.463, 6.284], [5.507, 8.925, 7.127], [6.265, 3.812, 5.85], [5.977, 4.032, 11.399], [3.558, 1.422, 12.645], [0.049, 7.833, 8.146], [7.488, 1.575, 14.373], [2.859, 7.511, 6.745], [9.214, 8.597, 11.164], [9.984, 9.557, 6.146], [9.596, 3.893, 12.75], [9.77, 0.587, 6.638], [9.164, 4.062, 22.649], [2.172, 9.313, 22.656], [7.415, 10.727, 23.134], [3.915, 1.667, 24.663], [4.157, 10.696, 21.051], [0.526, 8.299, 17.746], [2.096, 6.436, 20.396], [5.666, 2.814, 24.237], [0.36, 10.266, 21.075], [7.485, 2.831, 20.253], [3.92, 9.358, 24.614], [7.739, 6.607, 19.17], [4.209, 7.809, 13.347], [2.168, 6.591, 22.846], [7.418, 6.918, 24.658], [4.44, 2.937, 20.061], [7.416, 5.477, 23.133], [2.167, 4.063, 22.652], [2.058, 8.129, 16.26], [5.67, 4.06, 22.65], [3.916, 10.726, 23.138], [8.535, 5.91, 16.364], [9.166, 9.311, 22.652], [5.927, 1.706, 20.537], [0.418, 6.918, 24.66], [5.665, 1.34, 22.848], [7.417, 1.668, 24.659], [9.281, 8.295, 18.924], [4.527, 4.648, 15.774], [6.081, 5.646, 18.68], [9.166, 2.815, 24.234], [3.918, 4.109, 24.608], [3.854, 5.514, 21.031], [2.169, 8.062, 24.238], [2.167, 1.341, 22.848], [0.416, 1.669, 24.661], [3.919, 6.916, 24.659], [2.198, 1.336, 19.811], [5.785, 0.349, 19.028], [4.402, 6.605, 16.062], [0.417, 10.728, 23.137], [3.917, 5.477, 23.132], [10.13, 4.701, 16.988], [5.096, 8.523, 18.475], [2.226, 9.724, 20.406], [8.996, 9.583, 20.475], [6.354, 4.028, 15.608], [6.977, 6.859, 14.249], [1.105, 8.065, 19.851], [5.668, 8.063, 24.234], [2.167, 2.814, 24.236], [0.416, 9.359, 24.612], [6.128, 9.949, 17.192], [2.176, 4.286, 19.522], [8.666, 3.018, 16.816], [9.167, 1.338, 22.846], [4.405, 4.791, 19.218], [5.665, 9.312, 22.649], [5.392, 9.073, 20.466], [4.355, 9.528, 16.272], [5.668, 6.589, 22.844], [7.21, 8.172, 20.378], [7.414, 9.36, 24.609], [9.273, 0.748, 19.307], [7.417, 4.111, 24.61], [10.707, 2.798, 20.864], [0.414, 4.11, 24.607], [0.417, 5.478, 23.134], [9.168, 8.063, 24.237], [9.168, 6.59, 22.846], [7.283, 10.624, 21.083], [9.026, 4.046, 20.551], [8.097, 7.594, 15.791], [3.218, 6.503, 18.586], [2.883, 1.383, 17.411], [9.745, 8.324, 15.972], [0.566, 6.325, 17.586], [7.768, 5.576, 20.948], [7.902, 0.666, 16.986], [2.474, 1.216, 14.974], [2.485, 9.465, 18.368], [9.081, 5.007, 18.807], [3.604, 8.174, 20.728], [1.982, 2.947, 20.745], [2.453, 9.336, 14.211], [0.485, 2.785, 17.628], [9.765, 5.738, 10.945], [3.922, 3.85, 17.397], [5.507, 1.459, 16.569], [5.327, 5.297, 12.189], [7.074, 2.335, 16.012], [7.021, 9.493, 15.093], [7.211, 8.106, 17.334], [5.739, 7.02, 12.912], [9.678, 1.319, 17.636], [0.331, 4.541, 15.06], [0.43, 5.507, 21.075], [3.685, 7.904, 17.278]]}, "run_times": ["melt and quench of 2 cells with the learned potential PET-MAD, 64 runs (170 atoms): 3,037 to 6,193 s each on 4 vCPUs (AMD EPYC, Intel Xeon).", "r²SCAN relaxation, 128 runs (170 atoms): 350 to 2,711 s each on 16 vCPUs (AMD EPYC, Intel Xeon).", "HSE06 single point, 4 runs (170 atoms): 1,071 to 3,193 s each on 16 vCPUs (AMD EPYC, Intel Xeon)."]}